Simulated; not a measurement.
{"formula": "Mg2MnSbO6", "space_group": "P1", "property": "surface energy and band edges", "of": {"face": "(1 0 0)", "terminations": ["O, with Mn at 0.44 Å beneath it as cut", "O, with Mg at 0.31 Å and O at 0.82 Å beneath it as cut"]}, "method": {"name": "r²SCAN+U (U = 1.7 eV on Mn) on a slab", "program": "dft"}, "notes": ["The cut breaks 12.1 Mg–O (2.06 to 2.16 Å), 8.1 Mn–O (2.01 to 2.16 Å) and 4.0 Sb–O (2.05 Å) bonds per nm², for the two new faces together.", "The slab's two sides differ, so its energy and stress are their means, and any pair of numbers is in the order of the terminations.", "With a U, the d or f electrons at a face may have several states, and no other was sought.", "The slab is bare and stoichiometric. A learned potential (PET-OMat) chose its cut.", "The values leave out spin–orbit coupling.", "The remaining notes are on the crystal's structure and ground state.", "In our tests on oxides, the gap in r²SCAN with a U missed measured ones by 0.5 eV on average, and was about as often too wide as too narrow.", "r²SCAN+U can choose the wrong magnetic order, or give one to a crystal that really has none."], "caution": "Some of these results are doubtful; see the notes after them.", "values": {"mean_surface_energy_J_per_m2": null, "ionisation_energy_eV": null, "electron_affinity_eV": null}, "structure": {"cell": {"a": 5.055, "b": 5.168, "c": 5.387, "alpha": 62.7, "beta": 89.8, "gamma": 61.85}, "sites": [["Mg", "1a", 0, 0, 0], ["Mg", "1a", 0.489, 0.0121, 0.4915], ["Mn", "1a", 0.2791, 0.4364, 0.8679], ["Sb", "1a", 0.7853, 0.427, 0.3775], ["O", "1a", 0.0717, 0.2542, 0.1622], ["O", "1a", 0.1757, 0.2538, 0.6681], ["O", "1a", 0.4016, 0.5271, 0.1578], ["O", "1a", 0.5609, 0.5343, 0.6638], ["O", "1a", 0.6958, 0.8909, 0.1874], ["O", "1a", 0.8801, 0.9565, 0.654]], "relaxed_in": "r²SCAN+U (U = 1.7 eV on Mn)", "starting_structure": "a calculated one from the Alexandria database", "slab": {"atoms": 60, "thickness_A": 25.7, "surface_cell": {"a": 5.17, "b": 5.39, "gamma": 62.7}}}, "ground_state": {"method": "r²SCAN+U", "program": "dft", "energy_above_hull_meV_per_atom": 30, "magnetic_order": "antiferromagnetic"}, "notes_on_the_results": {"notes": ["As cut, the slab has an electric field inside, from a polar cut or from charge that passes between its sides, and it wasn't relaxed. Another termination of this face needn't have one. Such a field tilts a slab's levels, and makes its energy depend on its thickness. So its figures are unreliable, and none is given as a value.", "The remaining notes are on the crystal's structure and ground state.", "Learned potentials relaxed some other structures of this formula and put them higher, and DFT didn't calculate them, so one may still be lower."], "on_the_method": {"known_error": "None applies, since it gives no value."}}, "run_times": {"this_property": ["The learned potential PET-OMat, first guess at the structure, which DFT may not use (20 atoms): 13 s on 4 vCPUs (Intel Xeon).", "The learned potential PET-OMat, screening and relaxations of candidate slabs, 6 runs: from 61 s (at most 96 atoms, 1 face) to 4.2 min (at most 96 atoms, 12 faces) on 16 vCPUs, summing to 12 min.", "r²SCAN+U single point, 25 runs (spin-polarised): from 6 s (20 atoms, 48 k-points) to 50 min (100 atoms, 77 k-points, cell with vacuum) on 16 vCPUs, summing to 3.9 h.", "r²SCAN+U relaxation in a fixed cell, 7 runs (spin-polarised): from 39 s (20 atoms, 72 k-points, 6 steps) to 12 min (40 atoms, 480 k-points, 6 steps) on 16 vCPUs, summing to 39 min.", "HSE06 single point with band energies (20 atoms, 32 k-points, bands at 1 k-point, spin-polarised): 80 s on 16 vCPUs (AMD EPYC).", "r²SCAN+U single point with band energies (20 atoms, 32 k-points, bands at 1 k-point, spin-polarised): 26 s on 4 vCPUs (Intel Xeon).", "HSE06 single point (80 atoms, 12 k-points, spin-polarised, cell with vacuum): 6.3 h on 32 vCPUs (Intel Xeon).", "Together these used 276 vCPU-hours.", "These runs were for 5 cuts of its faces together."]}}